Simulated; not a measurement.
{"formula": "Pt9Cu3B5", "space_group": "P-62m", "property": "electric field gradients and quadrupole couplings", "method": {"name": "r²SCAN", "program": "dft", "known_error": "These runs use's own PAW data, which differ from the ground state's."}, "notes": ["The gradients are for atoms at rest. Vzz is the tensor's principal value of largest size. A coupling is the size of eQVzz/h, for the isotope's tabulated quadrupole moment Q (Stone, IAEA, INDC(NDS)-0833, 2021). A site's number counts its element's sites in the structure's order.", "Spin–orbit coupling is left out, which can move the gradients at and beside Pt. In our tests it moved some heavy elements' by next to nothing, and Bi's in Bi₂Se₃ by over half."], "caution": "Some of these results are doubtful; see the notes after them.", "values": {"sites": {"Pt1": {"Vzz_1e21_V_per_m2": 8.16, "asymmetry": 0.77, "Vzz_axis": "along c"}, "Pt2": {"Vzz_1e21_V_per_m2": -11.3, "asymmetry": 0.27, "Vzz_axis": "at right angles to c"}, "Cu": {"Vzz_1e21_V_per_m2": -1.58, "asymmetry": 0.69, "isotope": "63Cu", "quadrupole_coupling_size_MHz": 8.41, "highest_NQR_line_MHz": 4.52}, "B1": {"Vzz_1e21_V_per_m2": -0.72, "asymmetry": 0.0, "isotope": "11B", "quadrupole_coupling_size_MHz": 0.708, "highest_NQR_line_MHz": 0.354}, "B2": {"Vzz_1e21_V_per_m2": -0.61, "asymmetry": 0.19, "isotope": "11B", "quadrupole_coupling_size_MHz": 0.597, "highest_NQR_line_MHz": 0.3}}}, "structure": {"cell": {"a": 9.046, "c": 2.95}, "sites": [["Pt", "3f", 0.1769, 0, 0], ["Pt", "6k", 0.1955, 0.7338, 0.5], ["Cu", "3f", 0.4574, 0, 0], ["B", "2c", "1/3", "2/3", 0], ["B", "3g", 0.811, 0, 0.5]], "relaxed_in": "r²SCAN", "starting_structure": "a calculated one from the Materials Project"}, "ground_state": {"method": "r²SCAN", "program": "dft", "energy_above_hull_meV_per_atom": 10, "magnetic_order": "none"}, "notes_on_the_results": {"notes": ["At Pt2, a coarser mesh of k-points changes the gradient by 5%.", "By Löwdin's projections in the DFT code, Pt1's d orbitals hold 8.83 electrons, and dxy + dx²−y² − (dxz + dyz)/2 − dz² is +0.07, with z along the axis of Vzz; Pt2's d orbitals hold 8.91 electrons, and dxy + dx²−y² − (dxz + dyz)/2 − dz² is +0.09, with z along the axis of Vzz. These counts move charge from anions to cations, so they compare only between sites with like neighbours, and to about 0.03 electron. A positive imbalance makes Vzz more positive, but uneven p orbitals, which aren't counted, often outweigh it.", "The gradient at Pt1 and Pt2 is what is left of large parts that cancel.", "At Cu, B1 and B2, a coarser mesh of k-points may change the gradient by up to a quarter, or by 0.04 × 10²¹ V/m² where it is small.", "We haven't compared a gradient at Pt1 and Pt2 with measurement, so the known error doesn't cover it."]}, "run_times": {"this_property": ["r²SCAN single point with electric field gradients (17 atoms, 1,078 k-points): 2.4 min on 4 vCPUs (Intel Xeon).", "r²SCAN single point with electric field gradients on a coarser k-mesh as a check (17 atoms, 612 k-points): 1.9 min on 4 vCPUs (Intel Xeon).", "r²SCAN single point (17 atoms, 612 k-points): 65 s on 4 vCPUs (AMD EPYC).", "Together these used 22 vCPU-minutes."]}}